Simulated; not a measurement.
{"property": "core-level binding energies and their shifts (XPS)", "surface": "Pt(111), with a quarter layer of O in fcc hollows (2×2)", "species": "pyridine (pyridine), after a reaction on the surface. It is split into C5H4N (bonded to the surface's O and Pt) and H (bonded to the surface's Pt). Within the adsorbate 1 C–H bond opened. Within the slab 2 Pt–O bonds opened.", "structure_from": "r²SCAN+rVV10 in our DFT code relaxed it, after a search with a learned potential. That search was for the whole adsorbate and met this product on the way, so other products may lie lower, and the barrier to it wasn't calculated. In that functional it lies at -2.31 eV from the clean slab and the free adsorbate.", "series": ["Core levels of the products of the adsorption of pyridine on metals with adsorbed O, changing the metal, with its usual cover of O"], "slab": "The slab was cut from the bulk crystal, with 4 atomic layers. The lowest 2 are held at the bulk's places. Here its cell has 64 Pt, 4 O, 5 C, N and 5 H in all, on 1.07 nm², which makes 0.94 of the added species per nm².", "definition": "A binding energy is the energy that takes one electron out of that atom's core shell, with the other electrons relaxed and the nuclei held, as in the main line of an X-ray photoelectron spectrum (XPS). It counts from the Fermi level. For a shift from a gas, the clean face's work function is added. A shift is this line less the other, so that a positive one is a higher binding energy. Its initial-state part is the change in the depth of the shell's Kohn–Sham level without a hole, and its final-state part is the rest, which is negative where the hole is better screened. Satellites, multiplets and vibrations are left out.", "method": "Plane-wave PAW DFT in VASP 6.6.1, in r²SCAN, RPBE and PBEsol, all on that one structure, with a cutoff of 450 eV, real-space projectors, Gaussian smearing of 0.15 eV, a Γ-centred 3×3 mesh, and the Coulomb kernel cut off across the vacuum. The PAW files are Pt, O, C, N_GW and H. Each energy is the difference of two self-consistent total energies, with and without the hole (ΔSCF). The hole is spherical and has no spin, and the rest of the core is frozen. The runs have no spin. The electron goes to the Fermi level. Our own classical correction, for a charge and its mirror image with the calculated dipole, takes out the repulsion of the hole's periodic images. Charges are Bader's, from critic2, and count the hole's own. They're only a rough guide to a shift, since a hole makes its atom's basin swell, and the border between two atoms of one element moves easily. So a species' gain of Bader electrons overstates what the hole draws from the slab, most of all where its atom is bonded to the surface. A bond here is a distance within about 0.4 Å of the sum of two covalent radii.", "scale": "The calculation gives only differences, so each functional is made to match one measured line of each element, which no shift depends on: N 1s at 405.52 eV in NH3 gas (as given by Jana and Herbert, 2023); C 1s at 290.84 eV in CH4 gas (as given by Wang and Chong, 2025); Pt 4f7/2 at 71.07 eV from the Fermi level in platinum (as given by NIST Technical Note 1289); O 1s at 539.9 eV in H2O gas (as given by Ozaki et al., 2016).", "known_errors": "Our lab check was on faces of metals, clean and with atoms or small molecules. r²SCAN missed 19 measured shifts of the substrate's own top atoms by 0.07 eV on average, or 20% of their mean size (RPBE by 0.06 eV and PBEsol by 0.06 eV), and by 0.1 at most, and had the right sign in 15 of the 15 of 0.2 eV or more. It missed 34 binding energies by 0.20 eV on average, or 0.05% (RPBE by 0.26 eV and PBEsol by 0.27 eV), and by 0.7 at most. In a change of those from one species or surface to another it missed by 0.29 eV, or 23% of the changes' mean size. That met our own marks. It had no case like this one, with such a species on this sort of substrate, so these values' errors may be larger. On the molecules by which we chose the PAW files, r²SCAN's shifts differed on average from those of all-electron PySCF, whose whole core relaxes, by 0.04 eV for N (1%; 8 molecules; 0.02 eV in the final-state part alone), 0.05 eV for C (1%; 10 molecules; 0.03 eV in the final-state part alone), 0.03 eV for Pt (2%; 3 molecules; 0.05 eV in the final-state part alone) and 0.03 eV for O (2%; 8 molecules; 0.05 eV in the final-state part alone). In tests on Al, Cu or Ru, a line moved by 0.02 eV on average and 0.07 at most with the holes twice as far apart, at the same coverage (6 holes, in PBEsol); by 0.01 eV on average and 0.02 at most with a finer k-mesh (6 holes, in PBEsol); by 0.04 eV on average and 0.14 at most with a cutoff of 600 eV and exact projectors (6 holes, in r²SCAN). At the top of a tall species the holes' distance moved one by 0.11 eV. No thicker slab of a metal was tested. No shift of a surface species from a free molecule was checked against measurements, and such a one also has the error of the face's vacuum level. The lines are for this coverage, and include the field of the species in the other cells. In three PBEsol tests outside metals, a quarter of the coverage moved a line by 0.14 to 0.37 eV, or 14 to 27% of the species' change to the vacuum level. A line also depends on its structure: bonds 0.02 Å shorter moved one molecule's Hf 4f by 0.22 eV.", "substrate": {"about": "Its own lines are of a hole in a supercell of 64 atoms of the bulk crystal, at the slab's calculated lattice. The scales' crystals have lattices of their own, so even a pure metal's line can differ a little from the one that sets its scale.", "binding_energy_eV": {"Pt 4f7/2": {"r²SCAN": 71.06, "RPBE": 71.06, "PBEsol": 71.06}}, "clean_face's_work_function_eV": {"r²SCAN": 5.87, "RPBE": 5.56, "PBEsol": 5.85}, "work_function_with_the_species_in_r²SCAN_eV": 4.81}, "lines": [{"line": "N 1s", "atom": "N1", "which_is": "N in C5H4N, bonded to 2 C, and to Pt of the surface", "atoms_like_it_with_itself": 1, "bond_lengths_ang": {"C": [1.36, 1.36], "surface Pt": [2.07]}, "height_over_the_clean_face's_outermost_heavy_atom_ang": 1.0, "binding_energy_eV": {"r²SCAN": 398.7, "RPBE": 398.7, "PBEsol": 398.83}, "shifts": [{"from": "free pyridine's N bonded to 2 C", "eV": {"r²SCAN": -0.02, "RPBE": -0.22, "PBEsol": 0.0}, "initial-state_part_in_r²SCAN_eV": 2.97, "final-state_part_in_r²SCAN_eV": -2.99}], "in_r²SCAN": {"bader_charge_without_and_with_the_hole_e": [-1.22, -1.17], "species'_gain_of_bader_electrons_with_the_hole": 0.63, "correction_for_the_hole's_images_already_included_eV": -0.05}}, {"line": "C 1s", "atom": "C2", "which_is": "C in C5H4N, bonded to N and C, and to O of the surface", "atoms_like_it_with_itself": 1, "bond_lengths_ang": {"N": [1.36], "C": [1.42], "surface O": [1.29]}, "height_over_the_clean_face's_outermost_heavy_atom_ang": 1.6, "binding_energy_eV": {"r²SCAN": 286.34, "RPBE": 286.22, "PBEsol": 286.31}, "shifts": [{"from": "free pyridine's C bonded to H, N and C", "eV": {"r²SCAN": 0.87, "RPBE": 0.57, "PBEsol": 0.77}, "initial-state_part_in_r²SCAN_eV": 3.15, "final-state_part_in_r²SCAN_eV": -2.28}], "in_r²SCAN": {"bader_charge_without_and_with_the_hole_e": [1.21, -0.05], "species'_gain_of_bader_electrons_with_the_hole": 1.15, "correction_for_the_hole's_images_already_included_eV": -0.06}}, {"line": "C 1s", "atom": "C3", "which_is": "C in C5H4N, bonded to H, N and C", "atoms_like_it_with_itself": 1, "bond_lengths_ang": {"H": [1.08], "N": [1.36], "C": [1.37]}, "height_over_the_clean_face's_outermost_heavy_atom_ang": 1.8, "binding_energy_eV": {"r²SCAN": 284.66, "RPBE": 284.61, "PBEsol": 284.66}, "shifts": [{"from": "free pyridine's C bonded to H, N and C", "eV": {"r²SCAN": -0.81, "RPBE": -1.04, "PBEsol": -0.89}, "initial-state_part_in_r²SCAN_eV": 1.49, "final-state_part_in_r²SCAN_eV": -2.3}], "in_r²SCAN": {"bader_charge_without_and_with_the_hole_e": [0.42, -0.75], "species'_gain_of_bader_electrons_with_the_hole": 0.61, "correction_for_the_hole's_images_already_included_eV": -0.06}}, {"line": "C 1s", "atom": "C4", "which_is": "C in C5H4N, bonded to H and 2 C", "atoms_like_it_with_itself": 2, "bond_lengths_ang": {"H": [1.08], "C": [1.37, 1.4]}, "height_over_the_clean_face's_outermost_heavy_atom_ang": 3.1, "binding_energy_eV": {"r²SCAN": 283.84, "RPBE": 283.87, "PBEsol": 283.9}, "shifts": [{"from": "free pyridine's C bonded to H and 2 C (the mean of 2 such atoms, at 290.70 eV in r²SCAN)", "eV": {"r²SCAN": -0.99, "RPBE": -1.19, "PBEsol": -1.06}, "initial-state_part_in_r²SCAN_eV": 1.01, "final-state_part_in_r²SCAN_eV": -2.0}], "in_r²SCAN": {"bader_charge_without_and_with_the_hole_e": [0.09, -1.27], "species'_gain_of_bader_electrons_with_the_hole": 0.54, "range_of_the_like_atoms'_initial-state_shifts_from_this_one_eV": [0.0, 0.1], "correction_for_the_hole's_images_already_included_eV": -0.15}}, {"line": "C 1s", "atom": "C5", "which_is": "C in C5H4N, bonded to H and 2 C", "atoms_like_it_with_itself": 1, "bond_lengths_ang": {"H": [1.08], "C": [1.37, 1.4]}, "height_over_the_clean_face's_outermost_heavy_atom_ang": 3.7, "binding_energy_eV": {"r²SCAN": 284.31, "RPBE": 284.28, "PBEsol": 284.32}, "shifts": [{"from": "free pyridine's C bonded to H and 2 C (the one at 291.01 eV in r²SCAN, 1.39 and 1.39 Å from its heavy neighbours)", "eV": {"r²SCAN": -0.83, "RPBE": -1.06, "PBEsol": -0.91}, "initial-state_part_in_r²SCAN_eV": 1.19, "final-state_part_in_r²SCAN_eV": -2.02}], "in_r²SCAN": {"bader_charge_without_and_with_the_hole_e": [-0.04, -1.27], "species'_gain_of_bader_electrons_with_the_hole": 0.68, "correction_for_the_hole's_images_already_included_eV": -0.12}}, {"line": "Pt 4f7/2", "atom": "Pt6", "which_is": "surface Pt bonded to 9 Pt, and to N of the species", "atoms_like_it_with_itself": 1, "bond_lengths_ang": {"Pt": "2.74 to 2.87", "species N": [2.07]}, "height_over_the_clean_face's_outermost_heavy_atom_ang": -1.1, "binding_energy_eV": {"r²SCAN": 71.32, "RPBE": 71.25, "PBEsol": 71.25}, "shifts": [{"from": "the substrate's own line", "eV": {"r²SCAN": 0.26, "RPBE": 0.19, "PBEsol": 0.19}, "initial-state_part_in_r²SCAN_eV": 0.11, "final-state_part_in_r²SCAN_eV": 0.15}], "in_r²SCAN": {"bader_charge_without_and_with_the_hole_e": [0.16, 0.17], "correction_for_the_hole's_images_already_included_eV": 0.0}}, {"line": "O 1s", "atom": "O7", "which_is": "surface O bonded to Pt, and to C of the species", "atoms_like_it_with_itself": 1, "bond_lengths_ang": {"Pt": [2.04], "species C": [1.29]}, "height_over_the_clean_face's_outermost_heavy_atom_ang": 0.9, "binding_energy_eV": {"r²SCAN": 530.51, "RPBE": 530.55, "PBEsol": 530.67}, "in_r²SCAN": {"bader_charge_without_and_with_the_hole_e": [-1.08, -0.7], "correction_for_the_hole's_images_already_included_eV": -0.04}}, {"line": "Pt 4f7/2", "atom": "Pt8", "which_is": "surface Pt bonded to H and 9 Pt", "atoms_like_it_with_itself": 1, "bond_lengths_ang": {"H": [1.54], "Pt": "2.72 to 2.88"}, "height_over_the_clean_face's_outermost_heavy_atom_ang": -1.1, "binding_energy_eV": {"r²SCAN": 71.67, "RPBE": 71.59, "PBEsol": 71.54}, "shifts": [{"from": "the substrate's own line", "eV": {"r²SCAN": 0.61, "RPBE": 0.53, "PBEsol": 0.48}, "initial-state_part_in_r²SCAN_eV": 0.19, "final-state_part_in_r²SCAN_eV": 0.42}], "in_r²SCAN": {"bader_charge_without_and_with_the_hole_e": [-0.01, 0.0], "correction_for_the_hole's_images_already_included_eV": 0.0}}], "agreement_of_the_functionals": {"shifts_whose_sign_they_agree_on": 6, "shifts_whose_sign_they_disagree_on": 0, "other_shifts_within_0.1_eV_of_zero_in_one_or_more": 1, "their_mean_span": "0.20 eV, or 31% of the shifts' mean size"}, "clean_face's_top_atoms'_binding_energies_in_r²SCAN_eV": ["O bonded to 3 Pt, 0.0 Å deep: 530.16", "Pt bonded to O and 9 Pt, 1.1 Å deep: 71.41", "Pt bonded to 9 Pt, 1.3 Å deep: 70.64", "Pt bonded to 12 Pt, 3.5 Å deep: 70.99"], "structure": {"about": "In Å, with z along the outward normal. The atoms with lines are numbered, and the rest of the species and the slab's nearest atoms follow.", "cell_ang": [[11.102, 0.0, 0.0], [-5.551, 9.615, 0.0], [0.0, 0.0, 23.0]], "atoms": ["N1 0.00 0.00 0.00", "C2 0.63 -1.06 0.58", "C3 -0.47 1.01 0.78", "C4 -0.34 1.02 2.14", "C5 0.30 -0.06 2.76", "Pt6 -0.24 0.12 -2.05", "O7 1.12 -2.06 -0.07", "Pt8 -1.66 -2.28 -2.04", "C 0.78 -1.08 1.99", "H 0.42 -0.08 3.84", "H -0.73 1.86 2.70", "H -0.96 1.81 0.25", "H 1.29 -1.94 2.41", "H -1.66 -2.47 -0.51", "Pt 1.09 -2.27 -2.10", "O -3.04 1.79 -0.98", "Pt -1.62 2.62 -2.15", "Pt -0.27 -4.61 -2.17", "Pt -4.38 -2.19 -2.13", "Pt -3.02 -4.64 -2.22", "Pt -3.05 0.11 -2.12", "Pt 2.55 0.14 -2.17", "Pt -0.30 -1.40 -4.41", "Pt 1.09 2.61 -2.14", "Pt -3.06 -1.40 -4.36", "Pt -1.67 -3.80 -4.47", "Pt -1.64 0.97 -4.41", "Pt 1.10 0.98 -4.45", "O 2.53 1.79 -0.99", "Pt 3.86 -2.19 -2.17"]}, "run_times": ["the ground state of a slab in VASP, in PBEsol and then RPBE and then r²SCAN (79 atoms): 2,195 s on 16 vCPUs (Intel Xeon).", "a core hole of a slab in VASP, in PBEsol and then RPBE and then r²SCAN, 8 runs (79 atoms): 1,834 to 2,508 s each on 16 vCPUs (AMD EPYC, Intel Xeon)."]}